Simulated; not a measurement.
{"kind": "the pinning of a ferroelectric domain wall by a point defect", "material": "Hf₀.₅Zr₀.₅O₂ (ordered, in planes that alternate along c)", "phase": "the polar orthorhombic phase (Pca2₁), with its long axis a, its polar and spacer layers of oxygen stacked along b, and its polar axis c. Its non-polar parent is taken as the cubic fluorite", "condition": "on its own relaxed lattice", "wall": "180° wall on (100), with the tetragonal pattern kept and the polar layers in register", "domains": "B is A under the operation (−a,b,−c) about a cation's site of the cubic fluorite. The tetragonal pattern is the oxygen columns' alternating shift along a.", "route": "As the wall moves, each oxygen stays within its own tetrahedron of cations.", "defect": "Y in place of Hf paired with a vacancy of O, with a charge of +1", "site": "at (0, 0, 0) and (0.25, −0.25, 0.25) of the non-polar parent's cell. The oxygen's site has 3 cation neighbours in A and 3 in B", "method": "Plane-wave PAW DFT at 0 K, with no applied field and no zero-point energy, in our DFT code, whose builds are named with the runs below. The main method is r²SCAN+rVV10, on whose forces the structures were relaxed. The periodic cell has 192 sites and two walls, and is 42 Å long. Its vectors are held at the clean cell's, midway through a step. The defect repeats every 7.1 Å along the wall, one to 51 Å², and every energy is for that area. A uniform background balances its charge, with no correction. Its images make a charged sheet, whose field can attract a wall that is more polarisable than a domain. One wall was put at 6 places, 2.6 Å apart. At each, the defect began on its own site, wherever the switching had carried that, and its diffusion wasn't searched. Deep in a domain the defect lies 12.5 Å or more from either wall. Each time DFT relaxed it, the learned potential PET-MAD then relaxed 11 shaken copies, and DFT tried the lowest other forms that it found, and those from the wall's other places, if any. PET-MAD also relaxed up to 26 starts each time with one nearby oxygen moved by about 1 Å. DFT tried up to three low forms from those, and any like forms from the other places, short of a hop, which lowered none of the structures. Switching carries one part of the defect along, and a wall that leaves it behind wasn't calculated. A wall's stated distance leaves out any slide or lean of under a fifth of a step. At its lowest place, the host's moves and any empty site count from a clean cell whose wall lies only about there, which can shift them by 0.1 Å or more. A climbing elastic band joins each place to the next. It began on the clean wall's path, and on another too where PET-MAD found a lower one from other orders of the moving rows. The values in r²SCAN, PBEsol, LDA and HSE06 are single points on the main method's structures, stretched to each one's own lattice, which tend to agree better than separate relaxations would. Our DFT code's energies are on a shifted 2×2×1 k-mesh, at a cutoff of 540 eV (510 in HSE06). Its search for lower electronic states was on for each of those points, which were closed shells, without spin.", "numerical_checks": "For 55 cases in AlN, GaN and ZnO, a cell of 1.5 or 2 times the area, with longer columns, changed 54 bindings by 0.012 eV on average (7% of their mean size, and 0.15 eV at most, though some under 0.04 eV rose by half or more), and one by 0.22 eV, or 46% (GaN's N vacancy with a charge of +3, which took another form in the wider cell). But the barrier through the defect, less the clean wall's, fell in 46 of the 47 that have one, on average by about 100% of its mean size, and in nine enough to change its sign. For three defects in PbTiO₃, at 2.25 times the area, those two changes were 27% and 87%. For six at HfO₂'s Pbca wall, at twice the area, they were 7% and 104%, and for a charged vacancy the second changed sign. At another of HfO₂'s (010) walls three bindings fell by 8 to 38%, most for a charged vacancy that had held the wall partway through a step. So barriers, and such bindings, hold only for the cell that is named. Other walls of fluorites, and the niobates, hadn't been compared so. In 16 cases VASP's bindings on the same structures differed by 4% on average. Three times as many shaken copies changed none of 15 defects in AlN, HfO₂ and PbTiO₃ by over 1 meV, but shakes can miss a lower form altogether. Only fluorites can have had such starts, and the method says if they did. ", "series": ["The 180° wall on (100), with the tetragonal pattern kept and the polar layers in register, moving so that each oxygen stays within its own tetrahedron of cations, in Hf₀.₅Zr₀.₅O₂ (ordered, in planes that alternate along c), on its own relaxed lattice, with a defect at (0, 0, 0) and (0.25, −0.25, 0.25) of the non-polar parent's cell, in a supercell of 192 sites, changing the defect", "The 180° wall on (100), with the tetragonal pattern kept and the polar layers in register, moving so that each oxygen stays within its own tetrahedron of cations, with Y in place of a cation paired with a vacancy of O, with a charge of +1, at (0, 0, 0) and (0.25, −0.25, 0.25) of the non-polar parent's cell, in a supercell of 192 sites, changing the crystal"], "lab_check": "No measured wall energy, barrier or binding energy was found for HfO₂ or ZrO₂, so these values are unchecked. Of the first twelve 180° walls calculated in Hf₀.₅Zr₀.₅O₂, the main method's lowest is the one that is locally Pbca, which is the one that has been imaged (PMC8814215). That is a weak test, since earlier calculations agree. A preprint's line scans find more La at two of HfO₂'s walls than in the domains (arXiv:2603.15041), and our mark, set beforehand, was that La paired with a vacancy binds by over 0.05 eV at more than half of the walls. It does so at four of the six that were calculated, one of them by only 0.07 eV, and the other two give no binding, since the vacancy hops. That too is weak, as it tests only a sign, and our rule for telling a hop was settled after those runs.", "doubts": ["A free wall's step shifts one domain by 0.6 Å against the other. The fixed cell hinders that, which favours places midway through a step.", "Some of these results are doubtful; see the notes after them."], "frame": "The wall lies in the xy plane, with the domain A above it and B below, and a step moves it upwards, so that B grows. From the non-polar parent, A's cations are shifted against its anions towards +x, and B's towards −x, and at a 90° wall both towards +z as well. A row is a line of atoms along x.", "meanings": "The binding energy is how far the lowest of the wall's places lies below the defect deep in the domain that it prefers. It's about zero or negative for a defect that repels the wall. It's counted from the named site, and another may be far lower even in a domain. The highest climb is the largest rise from any place to a later one as the wall passes, where steps beyond those calculated are taken to have the clean barrier.", "binding_energy_eV": {"r²SCAN+rVV10": 0.702, "r²SCAN": 0.621, "PBEsol": 0.543, "LDA": 0.583, "HSE06": 0.52}, "energy_deep_in_B_less_that_deep_in_A_eV": {"r²SCAN+rVV10": 0.136, "r²SCAN": 0.113, "PBEsol": 0.131, "LDA": 0.171, "HSE06": 0.126}, "clean_wall's_barrier_eV": {"r²SCAN+rVV10": 0.281, "r²SCAN": 0.292, "PBEsol": 0.294, "LDA": 0.293, "HSE06": 0.297}, "highest_climb_to_pass_the_defect_upwards_and_downwards_eV": {"r²SCAN+rVV10": [1.119, 0.982], "r²SCAN": [1.026, 0.913], "PBEsol": [0.969, 0.838], "LDA": [1.047, 0.876], "HSE06": [0.942, 0.816]}, "agreement": "The methods agree on the sign of the defect's binding energy to the wall, and span 26% of the largest value. The methods agree on the sign of the highest climb to pass the defect, in the harder direction, less the clean wall's barrier, and span 23% of the largest value.", "as_the_wall_passes": {"states": ["defect deep in A", "wall 7.3 Å below the pair's middle", "top of band 1", "wall 4.6 Å below the pair's middle", "top of band 2", "wall 1.9 Å above the pair's middle", "top of band 3", "wall 4.2 Å above the pair's middle, in a changed form", "defect deep in B"], "energies_eV": {"r²SCAN+rVV10": [0.0, -0.07, 0.21, -0.136, -0.035, -0.702, -0.222, -0.363, 0.136], "r²SCAN": [0.0, -0.072, 0.22, -0.13, 0.04, -0.621, -0.164, -0.299, 0.113], "PBEsol": [0.0, -0.063, 0.236, -0.111, 0.044, -0.543, -0.109, -0.227, 0.131], "LDA": [0.0, -0.063, 0.234, -0.121, -0.045, -0.583, -0.132, -0.248, 0.171], "HSE06": [0.0, -0.065, 0.232, -0.111, 0.057, -0.52, -0.106, -0.215, 0.126]}}, "in_r²SCAN+rVV10": {"clean_wall_energy_mJ_per_m2": 250, "single_domain": {"lattice_Å": {"a": 5.251, "b": 5.039, "c": 5.063}, "change_of_polarisation_as_the_wall_passes_by_Berry_phases_µC_per_cm2": 107.8}, "deep_in_A": {"Y in place of Hf": {"distances_to_the_nearest_counter_ions_Å": [2.1, 2.11, 2.26, 2.26, 2.29, 2.32, 2.96, 3.41], "Bader_charge": 2.22}, "a vacancy of O": {"distances_of_the_nearest_counter_ions_from_the_empty_site_Å": [2.28, 2.29, 2.35, 3.24]}, "from_the_first_part_to_the_second_Å": [0.83, -1.02, 1.95], "furthest_move_of_a_host_atom": "O, by 0.31 Å"}, "deep_in_B": {"Y in place of Hf": {"distances_to_the_nearest_counter_ions_Å": [2.15, 2.23, 2.23, 2.26, 2.27, 2.33, 2.35, 3.33], "Bader_charge": 2.24}, "a vacancy of O": {"distances_of_the_nearest_counter_ions_from_the_empty_site_Å": [2.25, 2.31, 2.4, 3.24]}, "from_the_first_part_to_the_second_Å": [1.81, -1.67, 2.11], "furthest_move_of_a_host_atom": "O, by 0.35 Å"}, "at_the_lowest_of_the_wall's_places": {"Y in place of Hf": {"distances_to_the_nearest_counter_ions_Å": [2.2, 2.21, 2.22, 2.25, 2.3, 2.31, 2.35, 3.25], "Bader_charge": 2.24}, "a vacancy of O": {"distances_of_the_nearest_counter_ions_from_the_empty_site_Å": [2.15, 2.26, 2.41, 2.91]}, "from_the_first_part_to_the_second_Å": [1.52, -1.56, 1.93], "furthest_move_of_a_host_atom": "O, by 0.54 Å"}}, "from_the_last_filled_level_to_the_first_empty_one_on_the_k-mesh_deep_in_A_deep_in_B_and_at_the_lowest_place_eV": {"about": "The charged sheet bends the bands across this cell, which can narrow these by 1 eV or more, and in a squat cell its images can widen them. So they're neither the crystal's gap nor a lone defect's level.", "r²SCAN+rVV10": [2.83, 2.87, 3.7], "HSE06": [3.87, 3.88, 4.71], "with_the_walls_and_no_defect": {"r²SCAN+rVV10": 4.38, "HSE06": 5.51}}, "structure_in_r²SCAN+rVV10": {"about": "The atoms within 3.9 Å of the first-named part of the defect at the lowest of the wall's places, in Å from it.", "atoms": ["Y 0.000 0.000 0.000", "O 1.953 -0.952 -0.362", "O -0.746 -1.083 -1.772", "O -0.802 -1.667 1.220", "O -1.235 1.426 -1.221", "O -1.283 1.035 1.606", "O 1.312 1.145 1.522", "O 1.362 1.452 -1.253", "O -3.088 -0.898 -0.489", "Zr -2.415 2.320 0.139", "Zr 2.611 0.026 -2.262", "Zr -2.499 0.006 -2.389", "Zr 2.591 2.379 0.309", "O -0.783 3.343 0.877", "Hf 0.040 2.360 -2.688", "Zr -2.472 -2.660 0.309", "Hf -0.029 2.455 2.697", "Hf 0.041 -2.685 -2.647", "Zr -2.563 0.059 2.796", "Zr 2.648 -2.719 0.139", "Zr 2.451 0.078 2.955"]}, "notes_on_the_results": {"doubts": ["In 1 of the 6 relaxed structures, which are marked below, a host atom lies over 1 Å from its place in the clean cell, so the defect has changed its form there. Any value that rests on them includes that change, which in so narrow a cell can take in a whole layer of oxygen. Such a layer can be half reversed, so the wall's stated distances are then only nominal, a lower form at one place may have been refused as another's, and one step's barrier isn't like for like with other defects'.", "From 4 of its places all or part of the flat wall leant or moved, as it relaxed or in the search for lower forms.", "The clean barrier in this cell is 11% below that of the same wall in its narrowest cell, for equal areas.", "At its lowest place the wall is partway through a step. Holding it there costs more for a larger area, so the binding depends on the defects' spacing."]}, "run_times": ["r²SCAN+rVV10 relaxation of the unit cell in our DFT code, with starts or steps proposed by the learned potential PET-MAD, and its Berry phases (12 atoms): 55 s on 8 vCPUs (AMD EPYC).", "r²SCAN+rVV10 relaxations and elastic bands of a clean wall in our DFT code, with starts or steps proposed by the learned potential PET-MAD and a rough term for long-range fields (96 atoms): 2,003 s on 16 vCPUs (AMD EPYC).", "r²SCAN+rVV10 single points in our DFT code, with a search for lower electronic states, 3 runs (96 to 192 atoms): 882 to 3,282 s each on 16 vCPUs (AMD EPYC, Intel Xeon).", "r²SCAN+rVV10 relaxations and elastic bands of the clean wall in the defect's cell, in our DFT code, with starts or steps proposed by the learned potential PET-MAD (192 atoms): 2,505 s on 32 vCPUs (AMD EPYC).", "r²SCAN+rVV10 relaxations of the defect with the wall at one place, in our DFT code, with starts or steps proposed by the learned potential PET-MAD, 8 runs (191 atoms): 372 to 1,197 s each on 16 vCPUs (AMD EPYC, Intel Xeon).", "r²SCAN+rVV10 relaxations in our DFT code, where the defect's forms at the wall's places differed, from each other's, 2 runs (191 atoms): 2,803 to 3,205 s each on 16 vCPUs (AMD EPYC, Intel Xeon).", "a search by the learned potential PET-MAD for forms of the defect with one anion moved far, and r²SCAN+rVV10 relaxations in our DFT code of any low ones, 8 runs (191 atoms): 258 to 1,307 s each on 16 vCPUs (AMD EPYC, Intel Xeon).", "r²SCAN+rVV10 elastic bands of one step of the wall, in our DFT code, with starts or steps proposed by the learned potential PET-MAD, 3 runs (191 atoms): 1,312 to 3,237 s each on 16 vCPUs (AMD EPYC, Intel Xeon).", "r²SCAN relaxation of the unit cell in our DFT code, with starts or steps proposed by the learned potential PET-MAD, and its Berry phases (12 atoms): 61 s on 8 vCPUs (AMD EPYC).", "r²SCAN single points in our DFT code, with a search for lower electronic states, 2 runs (191 to 192 atoms): 1,176 to 4,736 s each on 16 vCPUs (AMD EPYC, Intel Xeon).", "PBEsol relaxation of the unit cell in our DFT code, with starts or steps proposed by the learned potential PET-MAD, and its Berry phases (12 atoms): 62 s on 8 vCPUs (AMD EPYC).", "PBEsol single points in our DFT code, with a search for lower electronic states, 2 runs (191 to 192 atoms): 359 to 437 s each on 16 vCPUs (AMD EPYC, Intel Xeon).", "LDA relaxation of the unit cell in our DFT code, with starts or steps proposed by the learned potential PET-MAD, and its Berry phases (12 atoms): 55 s on 8 vCPUs (AMD EPYC).", "LDA single points in our DFT code, with a search for lower electronic states, 2 runs (191 to 192 atoms): 300 to 359 s each on 16 vCPUs (AMD EPYC, Intel Xeon).", "HSE06 relaxation of the unit cell in our DFT code, with starts or steps proposed by the learned potential PET-MAD (12 atoms): 60 s on 8 vCPUs (AMD EPYC).", "HSE06 single points in our DFT code, with a search for lower electronic states (192 atoms): 170 s on one H100.", "HSE06 single points in our DFT code, with a search for lower electronic states (191 atoms): 12,515 s on 32 vCPUs (AMD EPYC 9755)."]}